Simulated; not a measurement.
{"formula": "Ag2SiF8", "space_group": "C2/m", "property": "relaxed structure and formation energy", "method": {"name": "r²SCAN", "program": "dft", "known_error": "On oxides and halides in our tests, it missed measured formation enthalpies by 0.07 eV per atom and volumes by 1% on average. Its competing phases and elements may have used any of our builds. Put on one zero, their energies agreed within 0.13 meV per atom in nine of ten, but about one magnetic run in fifty ended in another state."}, "notes": ["A learned potential took the relaxation's first steps, and DFT finished it. No distortion of lower symmetry was looked for, except any that an order of spins or orbitals brings, so the crystal may be unstable against one.", "The hull is built from a list of measured and predicted phases of these elements, in the same method. Most of those were relaxed by a learned potential and then loosely by DFT, which in a few left the potential's cell as it was.", "In our tests the cohesive energies of 22 transition metals missed by 0.4 eV per atom on average, and a compound carries its elements' errors in proportion.", "A label such as F1 counts that element's sites, in the structure's order.", "The formation energy is relative to fcc Ag, diamond Si and F₂ molecules.", "Our list of phases has no other structure of this formula, so none was compared.", "Its gap is called direct or indirect in the zone of the magnetic cell, which is twice as large as the crystal's primitive cell and folds its bands.", "r²SCAN can choose the wrong magnetic order, or give one to a crystal that really has none."], "caution": "Some of these results are doubtful; see the notes after them.", "structure": {"cell": {"a": 8.757, "b": 6.974, "c": 4.58, "beta": 92.4}, "sites": [["Ag", "4i", 0.3584, 0, 0.7468], ["Si", "2a", 0, 0, 0], ["F", "4i", 0.1208, 0, 0.7121], ["F", "4i", 0.4088, 0, 0.2575], ["F", "8j", 0.1095, 0.1689, 0.1657]], "relaxed_in": "r²SCAN", "before_relaxation": {"source": "a calculated one from the Alexandria database", "space_group": "C2/m", "cell": {"a": 9.077, "b": 7.098, "c": 4.643, "beta": 90.59}, "sites": [["Ag", "4i", 0.3627, 0, 0.7552], ["Si", "2a", 0, 0, 0], ["F", "4i", 0.1283, 0, 0.722], ["F", "4i", 0.4053, 0, 0.2605], ["F", "8j", 0.1012, 0.1678, 0.174]]}}, "values": {"formation_energy_eV_per_atom": -2.219, "energy_above_hull_meV_per_atom": 42, "cohesive_energy_eV_per_atom": 3.8, "band_gap_eV": 0.75, "gap_is_direct": false, "least_direct_gap_eV": 0.92, "density_g_per_cm3": 4.7, "volume_Å3_per_atom": 12.7, "magnetic_order": "antiferromagnetic", "kind_of_order_is_decided_in_this_method": true, "net_moment_μB_per_formula_unit": 0.0, "dimensions_of_bonding": 3, "is_polar": false, "nearest_neighbours_Å": {"Si–F": 1.68, "Ag–F": 2.04}, "neighbours": {"Ag": "6 F at 2.04 to 2.36 Å [AgF₆ octahedron, uneven bonds, angles 76 to 103°]", "Si": "6 F (4 at 1.68 and 2 at 1.72 Å) [SiF₆ octahedron]", "F1": "1 Si at 1.72 Å and 1 Ag at 2.08 Å (Si–F–Ag 126°)", "F2": "3 Ag (1 at 2.04, 1 at 2.30 and 1 at 2.36 Å)", "F3": "1 Si at 1.68 Å and 1 Ag at 2.36 Å (Si–F–Ag 146°)"}, "shortest_distances_of_other_pairs_Å": {"Ag–Ag": 3.32, "Ag–Si": 3.39}, "lowest_mixture_of_other_formulas": [{"formula": "AgF2", "space_group": "Pbca", "share_of_atoms": 0.545, "formation_energy_eV_per_atom": -1.328, "structure_is_from": "the Materials Project"}, {"formula": "SiF4", "space_group": "I-43m", "share_of_atoms": 0.455, "formation_energy_eV_per_atom": -3.381, "structure_is_from": "the Materials Project"}], "energy_above_that_mixture_meV_per_atom": 42}, "notes_on_the_results": {"notes": ["Through its 6 F, Ag shares edges with 2 Ag, and corners with 2 Ag (Ag–F–Ag 158°) and 3 Si. Through its 6 F, Si shares corners with 6 Ag.", "Without a U, the gap in r²SCAN of a compound with moments on an open d shell can be several times too narrow."]}, "run_times": {"relaxation_and_ground_state": ["The learned potential PET-MAD, first guess at the structure, which DFT may not use (11 atoms): 12 s on 4 vCPUs (AMD EPYC).", "r²SCAN single point, 7 runs (11 atoms): from 8 s (147 k-points, light settings) to 18 s (147 k-points, spin-polarised, light settings) on 4 vCPUs, summing to 87 s.", "r²SCAN single point, 12 runs (spin-polarised): from 6 s (22 atoms, 60 k-points, light settings) to 15 s (22 atoms, 144 k-points) on 16 vCPUs (AMD EPYC), summing to 1.8 min.", "r²SCAN relaxation, 2 runs (spin-polarised): 18 s (22 atoms, 100 k-points, 8 steps) and 20 s (11 atoms, 288 k-points, 7 steps) on 16 vCPUs (AMD EPYC).", "r²SCAN single point with band energies, 3 runs (22 atoms, 144 k-points, spin-polarised): from 13 s (bands at 15 k-points) to 34 s (bands at 133 k-points) on 16 vCPUs (AMD EPYC), summing to 66 s.", "Together these used 63 vCPU-minutes."]}}